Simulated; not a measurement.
{"material": "amorphous Si₉₂H₈ at 2.391 g/cm³", "family": "covalent amorphous films", "design": {"base": "Si", "second": "H", "second_percent": 8, "third": null, "third_percent": 0, "fourth": null, "fourth_percent": 0, "packing": 104}, "nominal_atomic_percent": {"H": 8.0, "Si": 92.0}, "method": "One cell of this glass, which learned potentials quenched from the melt and DFT then relaxed. One cell's values scatter about the glass's. Springs hindered gas molecules from forming while it was hot, and where there is Si they also hinder any O from bonding to C or H. The density is an input. So fast a quench leaves far more dangling bonds than a real film has, and the composition may really crystallise or unmix. VASP then calculated the cells in r²SCAN+rVV10 at one k-point, without spin. A cell counts as relaxed if no force is over 0.15 eV/Å. A learned potential proposes how the ions follow a strain or a field, and directions in which it slides are pinned. That can leave one cell's modulus a fifth too high. The moduli are Voigt's averages, an upper bound. Neighbours are counted within 0.4 Å of the sum of their covalent radii but not across four-membered rings, and their means are over the atoms other than hydrogen. The mean bond length averages each kind of bond's median, and leaves out bonds to hydrogen. The formation energy is from the elements' crystals and molecules, whose runs had their own cutoff and k-meshes, with no correction. The electrons' responses are plain r²SCAN's. The spectrum is of independent electrons on a finer mesh, with the empty bands raised by HSE06's shift. The index is at 633 nm, from ε∞ in a finite field, with that spectrum's dispersion. A defect's absorption can pull a cell's index below √ε∞.", "check_against_measurements": {"summary": "Against measurements on deposited films, at their measured densities, this method's mean error, and its root-mean-square error in a change, were: Young's modulus 15% high and 31% (9 cases, and 4 with no value); index 31% high and 76% (10 cases, and 7 with no value); dielectric constant κ 4% low and 23% (13 cases, and 1 with no value). Over amorphous materials of all sorts, they were 1% high and 2% for 50 bond lengths, and 1% high and 13% for 53 coordination numbers. The index did no better than predicting no change. No formation energy or thermal conductivity was compared.", "properties": {"Young's modulus": {"bar": "missed, with an error in a change of 31%, against a bar of 22% and 143% for predicting no change", "least_change_taken_as_resolved": "37%"}, "dielectric constant κ": {"bar": "missed, with an error in a change of 23%, against a bar of 15% and 40% for predicting no change", "least_change_taken_as_resolved": "27%"}, "mean bond length": {"bar": "missed, with an error in a change of 2.7% among films, against a bar of 2% and 22% for predicting no change", "least_change_taken_as_resolved": "4%"}, "mean coordination number": {"bar": "missed, with an error in a change of 13% (15% among films), against a bar of 10% and 69% for predicting no change", "least_change_taken_as_resolved": "17%"}}, "failed": {"refractive index": "an error in a change of 76%, against a bar of 3.5% and 18% for predicting no change"}}, "atoms_in_the_cell": {"H": 8, "Si": 97}, "density_g_per_cm3": 2.391, "youngs_modulus_gpa": 119.516, "mean_coordination": 3.979, "mean_bond_length_angstrom": 2.334, "formation_energy_ev_per_atom": 0.263, "pressure_gpa": 3.751, "bulk_modulus_gpa": 80.083, "shear_modulus_gpa": 47.758, "failures": [], "structure_from_the_learned_potential": {"cubic_cell_side_angstrom": 12.38, "positions_angstrom": {"H": [[5.986, 9.289, 5.001], [0.609, 0.114, 3.099], [11.362, 3.466, 5.52], [11.961, 0.433, 8.159], [0.184, 2.208, 6.951], [3.437, 10.57, 8.688], [3.58, 9.394, 0.435], [4.053, 9.842, 10.862]], "Si": [[6.419, 6.547, 2.802], [7.229, 0.313, 10.461], [11.231, 5.832, 10.412], [10.775, 1.677, 3.304], [2.239, 7.068, 12.335], [3.918, 2.464, 8.611], [4.751, 0.898, 12.29], [2.056, 1.7, 4.931], [4.422, 7.07, 11.446], [6.812, 9.849, 8.375], [7.716, 7.757, 1.33], [3.543, 7.34, 4.834], [11.746, 3.373, 2.028], [2.446, 3.896, 4.081], [7.311, 1.208, 2.658], [8.748, 8.818, 4.494], [10.405, 4.599, 5.723], [5.848, 1.177, 8.795], [10.781, 8.494, 0.515], [11.849, 6.37, 6.172], [3.573, 1.751, 1.785], [1.718, 8.659, 4.657], [9.745, 6.65, 1.629], [1.584, 3.544, 11.373], [11.244, 8.269, 7.46], [7.848, 2.32, 7.985], [0.988, 10.623, 1.43], [4.894, 4.535, 8.702], [4.2, 6.725, 9.143], [10.389, 10.436, 6.944], [0.58, 3.121, 8.054], [5.573, 11.687, 7.45], [5.504, 8.066, 7.704], [10.471, 2.194, 10.853], [7.754, 5.863, 10.691], [6.864, 6.454, 6.718], [3.711, 1.48, 6.523], [8.199, 10.12, 6.372], [6.587, 2.189, 11.569], [0.899, 9.751, 10.331], [0.948, 8.669, 8.318], [12.015, 10.824, 5.405], [9.695, 9.2, 10.894], [7.89, 9.729, 2.52], [10.096, 7.527, 9.262], [7.386, 9.746, 10.721], [3.329, 3.731, 0.463], [9.884, 3.322, 0.432], [11.035, 9.168, 3.968], [11.098, 3.795, 9.264], [3.031, 10.63, 10.115], [5.125, 4.974, 12.193], [2.419, 10.323, 3.154], [3.631, 11.191, 6.151], [6.504, 11.392, 12.301], [3.367, 12.304, 4.019], [5.665, 12.219, 3.589], [10.429, 0.095, 1.539], [9.308, 4.162, 7.799], [7.612, 1.722, 5.791], [0.688, 5.156, 2.956], [6.944, 11.916, 5.559], [1.931, 6.623, 8.818], [7.835, 6.663, 4.628], [1.265, 2.343, 1.06], [4.602, 3.28, 3.201], [6.165, 4.488, 1.859], [3.94, 9.198, 1.858], [2.861, 0.349, 10.981], [12.366, 7.21, 4.077], [7.654, 2.866, 1.108], [9.236, 4.984, 3.738], [1.96, 2.075, 9.671], [1.571, 10.053, 6.541], [8.731, 2.585, 3.977], [1.211, 0.203, 0.203], [1.104, 5.771, 10.829], [1.316, 5.197, 7.15], [0.077, 0.541, 4.436], [8.255, 11.814, 1.491], [9.139, 0.978, 9.371], [4.165, 7.038, 2.669], [11.271, 10.88, 10.486], [11.441, 0.343, 11.844], [8.39, 6.161, 8.475], [6.661, 7.736, 11.618], [11.147, 10.302, 1.955], [9.644, 5.454, 12.047], [5.387, 4.647, 6.478], [2.572, 5.608, 1.676], [4.724, 9.069, 5.779], [6.312, 4.119, 10.43], [3.207, 5.267, 5.803], [10.795, 11.983, 8.564], [5.469, 2.602, 5.333], [0.729, 8.772, 0.038], [5.793, 10.469, 2.08]]}}, "structure_relaxed_by_dft": {"cubic_cell_side_angstrom": 12.38, "positions_angstrom": {"H": [[6.009, 9.317, 4.902], [0.592, 0.075, 3.093], [11.383, 3.514, 5.473], [11.772, 0.51, 8.293], [0.09, 2.185, 6.838], [3.636, 10.408, 8.885], [3.457, 9.348, 0.511], [4.123, 9.973, 11.171]], "Si": [[6.363, 6.555, 2.795], [6.97, 0.342, 10.581], [11.237, 5.756, 10.342], [10.798, 1.696, 3.352], [2.31, 7.022, 12.33], [3.847, 2.47, 8.564], [4.345, 1.578, 12.256], [2.044, 1.708, 4.925], [4.474, 7.145, 11.383], [6.952, 9.788, 8.382], [7.693, 7.753, 1.347], [3.565, 7.346, 4.871], [11.741, 3.38, 2.034], [2.425, 3.921, 4.103], [7.358, 1.176, 2.648], [8.741, 8.82, 4.481], [10.414, 4.635, 5.721], [5.762, 1.18, 8.794], [10.861, 8.4, 0.633], [11.87, 6.418, 6.153], [3.363, 1.718, 1.942], [1.764, 8.704, 4.737], [9.687, 6.558, 1.623], [1.469, 3.53, 11.325], [11.295, 8.308, 7.449], [7.784, 2.291, 8.019], [1.023, 10.591, 1.469], [4.857, 4.529, 8.733], [4.206, 6.758, 9.097], [10.381, 10.454, 6.956], [0.492, 3.07, 7.965], [5.659, 11.608, 7.551], [5.509, 8.114, 7.653], [10.398, 2.122, 10.857], [7.761, 5.842, 10.649], [6.826, 6.448, 6.69], [3.732, 1.417, 6.454], [8.208, 10.133, 6.337], [6.505, 2.241, 11.685], [0.979, 9.728, 10.426], [0.979, 8.703, 8.371], [12.048, 10.828, 5.452], [9.884, 9.014, 10.923], [7.87, 9.735, 2.514], [10.163, 7.453, 9.195], [7.656, 9.593, 10.681], [3.392, 3.78, 0.125], [9.893, 3.313, 0.43], [11.042, 9.18, 3.982], [11.032, 3.698, 9.226], [3.132, 10.626, 10.268], [5.205, 5.041, 12.055], [2.468, 10.352, 3.216], [3.716, 11.258, 6.295], [6.879, 11.157, 12.237], [3.321, 0.108, 3.703], [5.644, 12.24, 3.527], [10.499, 0.125, 1.583], [9.251, 4.155, 7.766], [7.576, 1.712, 5.789], [0.739, 5.178, 2.923], [6.895, 11.901, 5.537], [1.929, 6.622, 8.818], [7.79, 6.681, 4.611], [1.21, 2.352, 1.036], [4.557, 3.325, 3.151], [6.139, 4.516, 1.797], [3.964, 9.205, 1.894], [2.792, 0.415, 10.934], [0.046, 7.251, 4.066], [7.679, 2.898, 1.151], [9.193, 4.999, 3.752], [1.858, 2.073, 9.588], [1.618, 10.112, 6.614], [8.741, 2.561, 3.997], [1.191, 0.18, 0.212], [1.091, 5.78, 10.827], [1.278, 5.192, 7.156], [0.09, 0.522, 4.44], [8.38, 11.786, 1.52], [8.946, 0.885, 9.482], [4.122, 7.021, 2.686], [11.322, 10.806, 10.538], [11.428, 0.299, 11.854], [8.379, 6.184, 8.434], [6.72, 7.721, 11.606], [11.173, 10.316, 1.977], [9.648, 5.43, 11.981], [5.353, 4.626, 6.505], [2.653, 5.513, 1.63], [4.748, 9.144, 5.702], [6.417, 4.049, 10.333], [3.182, 5.278, 5.835], [10.675, 11.941, 8.666], [5.451, 2.63, 5.278], [0.795, 8.704, 0.123], [5.794, 10.543, 1.903]]}}, "run_times": ["melt and quenches on learned NEPs in LAMMPS, and an anneal on PET-MAD-S 1.6, 6 runs (103 to 110 atoms): 2,715 to 2,882 s each on 4 vCPUs (Intel Xeon).", "r²SCAN+rVV10 relaxation in VASP, 6 runs (103 to 110 atoms): 167 to 583 s each on 16 vCPUs (AMD EPYC, Intel Xeon).", "r²SCAN response to a field in VASP, 4 runs (103 to 110 atoms): 1,046 to 2,954 s each on 16 vCPUs (AMD EPYC, Intel Xeon).", "r²SCAN+rVV10 force constants in VASP, 4 runs (103 to 110 atoms): 276 to 461 s each on 16 vCPUs (Intel Xeon).", "r²SCAN+rVV10 elastic constants in VASP, 6 runs (103 to 110 atoms): 373 to 828 s each on 16 vCPUs (AMD EPYC, Intel Xeon).", "HSE06 levels in VASP, 4 runs (103 to 110 atoms): 56 to 117 s each on 16 vCPUs (AMD EPYC, Intel Xeon).", "r²SCAN optical spectrum in VASP, 4 runs (103 to 110 atoms): 277 to 757 s each on 16 vCPUs (AMD EPYC)."]}